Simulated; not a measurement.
{"formula": "C15H19NO2S", "space_group": "P-1", "property": "refractive index and optical absorption", "method": {"name": "r²SCAN+rVV10 by independent particles, moved to HSE06's gap, without excitons, local fields, phonons or spin–orbit coupling", "program": "dft", "known_error": "In our tests on three crystals of molecules or rare-gas atoms the refractive index was 6 to 9% too high, partly because their relaxed cells are denser than the measured ones."}, "notes": ["Local fields, which are strong in a molecule or a molecular ion, would lower the index most along its bonds, and can halve the birefringence, though they hardly changed a carbonate's.", "The onsets rest on HSE06's gap, which is too narrow in such crystals, and leave out excitons, which lower a real edge and so take back much of that error, or reverse it. In our two tests, that gap lay 0.3 and 0.4 eV above the measured edge of absorption.", "Coordinates of k are in the reciprocal axes of the conventional cell."], "caution": "The crystal's structure or ground state is in some doubt; see the notes after the results.", "structure": {"cell": {"a": 7.099, "b": 9.287, "c": 11.236, "alpha": 78.36, "beta": 85.03, "gamma": 69.84}, "sites": [["C", "2i", 0.0208, 0.1928, 0.016], ["C", "2i", 0.0319, 0.1761, 0.1419], ["C", "2i", 0.083, 0.7002, 0.8024], ["C", "2i", 0.1018, 0.67, 0.0534], ["C", "2i", 0.0926, 0.6346, 0.4349], ["C", "2i", 0.1639, 0.0272, 0.216], ["C", "2i", 0.2038, 0.5646, 0.8733], ["C", "2i", 0.196, 0.7449, 0.3653], ["C", "2i", 0.2163, 0.5461, 0.9985], ["C", "2i", 0.2895, 0.0521, 0.3106], ["C", "2i", 0.322, 0.788, 0.4458], ["C", "2i", 0.3928, 0.2833, 0.2965], ["C", "2i", 0.405, 0.158, 0.2515], ["C", "2i", 0.4315, 0.8949, 0.3755], ["C", "2i", 0.4686, 0.8849, 0.8581], ["H", "2i", -0.0097, 0.6881, 0.5046], ["H", "2i", 0.0055, 0.6025, 0.3756], ["H", "2i", 0.0813, 0.7075, 0.7052], ["H", "2i", 0.1061, 0.6608, 0.1509], ["H", "2i", 0.1089, 0.0973, 0.971], ["H", "2i", 0.204, 0.5286, 0.481], ["H", "2i", 0.1864, 0.1076, 0.3794], ["H", "2i", 0.2264, 0.8428, 0.5176], ["H", "2i", 0.2649, 0.956, 0.1546], ["H", "2i", 0.2929, 0.6922, 0.2931], ["H", "2i", 0.31, 0.4373, 0.0505], ["H", "2i", 0.2983, 0.3134, 0.3751], ["H", "2i", 0.37, 1.0065, 0.8397], ["H", "2i", 0.3765, 0.811, 0.8874], ["H", "2i", 0.4325, 0.6794, 0.4904], ["H", "2i", 0.4377, 0.1279, 0.0654], ["H", "2i", 0.48, 0.3577, 0.2579], ["H", "2i", 0.4659, 0.1651, 0.6911], ["H", "2i", 0.4764, 0.0821, 0.5623], ["O", "2i", 0.3028, 0.4523, 0.7026], ["O", "2i", 0.4335, 0.3177, 0.8746], ["N", "2i", 0.3211, 0.4359, 0.8128], ["S", "2i", 0.0014, 0.9182, 0.2903]], "relaxed_in": "r²SCAN+rVV10", "starting_structure": "a measured one from the Crystallography Open Database"}, "values": {"refractive_index_at_long_wavelengths": 1.75, "electronic_permittivity": 3.08, "refractive_index_at_589_nm": 1.81, "refractive_index_at_589_nm_by_polarisation": {"at 16° from a": 1.64, "at 5° from c": 1.84, "at 35° from b": 1.93}, "birefringence_at_long_wavelengths": 0.233, "birefringence_at_589_nm": 0.285, "abbe_number": null, "onset_of_direct_absorption_at_1_per_μm_eV": 2.6, "onset_above_band_gap_eV": 0.06, "onset_of_direct_absorption_at_10_per_μm_eV": 4.03, "direct_absorption_at_589_nm_per_μm": 0, "efficiency_of_an_ideal_solar_cell_0.5_μm_thick_by_direct_absorption_percent": 5.6}, "ground_state": {"method": "r²SCAN+rVV10", "program": "dft", "energy_above_hull_meV_per_atom": 229, "magnetic_order": "none"}, "notes_on_the_results": {"notes": ["Every transition is moved up by 0.94 eV, which makes the least direct gap 2.60 eV, as in HSE06. The band gap in HSE06 is 2.54 eV, and without phonons nothing is absorbed between the two.", "The transition across r²SCAN+rVV10's least direct gap, at a point near k = (0.23, 0.53, −0.08), is forbidden or nearly so: its Kane energy 2|p|²/m is under 0.01 eV. No transition at that point up to 3.0 eV higher has a mean Kane energy of 1 eV.", "Some polarisation reaches 1 per μm at 2.60 eV, and at 2.71 eV all of them do, a spread of 0.11 eV. The first polarisation lies at 33° from b and the last at 38° from c, 87° apart.", "Up to 10 eV, the mean ε₂, smoothed by 0.1 eV, has 6 peaks, of which the lowest in energy and the most prominent are 0.30 at 2.7 eV, 1.4 at 4.7 eV, 2.5 at 6.1 eV and 3.7 at 6.6 eV.", "The mean index rises by 0.0876 from 656 to 486 nm, for an Abbe number of 9.2, which doesn't count, since the crystal absorbs at or near those wavelengths.", "Sunlight (AM1.5G) offers 5.7 mA/cm² above the band gap of 2.54 eV, of which a film 500 nm thick on a mirror, with no reflection at its front, absorbs 2.7 by direct transitions. With only the radiative loss of a perfect absorber with that gap, a film's efficiency would be 5.6%.", "The remaining notes are on the crystal's structure and ground state.", "Its volume ends 9% smaller than in the measured structure from which it began. The calculation leaves out thermal and zero-point expansion.", "In our tests on crystals of molecules, so narrow a gap in r²SCAN+rVV10 was typically 25 to 40% narrower than HSE06's, which may itself be too narrow."]}, "run_times": {"this_property": ["HSE06 single point with band energies (76 atoms, 18 k-points, bands at 7 k-points): 44 s on 32 vCPUs (Intel Xeon).", "r²SCAN+rVV10 single point with independent-particle optics (76 atoms, 24 k-points, 275 bands, k·p interpolation between the k-points): 82 s on 16 vCPUs (Intel Xeon).", "r²SCAN+rVV10 single point with independent-particle optics (76 atoms, 24 k-points, 1 k-point for the optics, 96 empty bands): 24 s on 16 vCPUs (AMD EPYC).", "Together these used 52 vCPU-minutes."]}}